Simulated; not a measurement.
{"formula": "MgGa2O4", "space_group": "Imma", "property": "point defect", "of": {"defect": "N on O's site", "site": ["O", "8i", 0.2359, 0.25, 0.0003]}, "method": {"name": "r²SCAN supercell at one k-point, searched from several starting structures in PBEsol, corrected for its size, and set against HSE06's band edges", "program": "VASP 6.6.1, with our DFT code for the band edges and the permittivity, and pydefect 0.10.1 for the correction", "known_error": "Twenty-four acceptors' levels were 0.26 eV from measured ones on average, and mostly too deep; formation energies were 0.5 eV off for Schottky and Frenkel pairs, nearly all in halides, and a like calculation of neutral oxygen vacancies was 0.8 eV off."}, "notes": ["Charges from +1 to −1 were calculated, in a supercell of 84 atoms whose images lie 10.1 Å apart. There, at one mean-value k-point, away from Γ, VASP relaxed eleven defect structures with PBEsol, and then, with r²SCAN, the best at each charge that the defect held. A relaxation stops, often at its first step in the second functional, once it is predicted to gain under 4 meV more in the first or 8 meV in the second, and that gain is counted. One that runs out of steps may have up to 50 meV left. The size correction (after Kumagai and Oba) uses a static permittivity of 9.1 to 10.5 by axis. Of two sites it is on the one that is lowest at a charge of −1, by 0.61 eV in PBEsol. Its other charges were started only there, and on another site its levels may differ.", "N₂ and O₂ are taken as no richer than at 1000 K and 1 bar, and all else is at 0 K.", "Each charge's spin was chosen at a k-point that splits degenerate levels, and in PBEsol unless another came close there, so a higher one may be the true one. Only the nearest neighbours are listed, so longer bonds may be left out. HSE06 often makes so wide a gap too narrow, by a few tenths of an eV or, in the widest, by over 2 eV, so levels may lie further from one edge or both than is given, and one just inside the true gap may be missed. The edges' error also passes into the formation energies of charged states, and of those with a shallow or localised carrier.", "The remaining notes are on the crystal's structure and ground state.", "The gap in r²SCAN is typically 20 to 30% too narrow, by our tests."], "caution": "The crystal's structure or ground state is in some doubt; see the notes after the results.", "values": {"host_band_gap_eV": 4.55, "stable_charges": [1, 0, -1], "transition_levels": [{"charges": "+1/0", "above_valence_band_eV": 1.27, "below_conduction_band_eV": 3.28}, {"charges": "0/-1", "above_valence_band_eV": 2.52, "below_conduction_band_eV": 2.03}], "formation_energy_with_fermi_level_at_valence_band_top_eV": {"+1": 1.25, "0": 2.52, "-1": 5.04}, "formation_energy_with_fermi_level_in_mid_gap_eV": 2.52, "growth_for_these_energies": {"favours_the_defect": "most", "chemical_potentials_from_elements_at_0_K_eV": {"N": -1.03, "O": -3.4}, "in_equilibrium_with": ["N₂ gas at 1000 K and 1 bar", "solid MgO from the Materials Project", "solid GaN from the Materials Project"]}, "unpaired_electrons": {"+1": 2, "0": 1, "-1": 0}, "capture_of_a_carrier": {"charge_before": -1, "captures": "hole", "zero_phonon_line_eV": 2.52, "relaxation_energy_eV": 1.08, "mean_phonon_energy_meV": 59, "huang_rhys_factor": 18.4, "classical_barrier_to_nonradiative_capture_eV": 0.48, "emission_peak_if_radiative_eV": 1.44, "emission_width_at_300_K_eV": 0.66}}, "structure": {"cell": {"a": 5.814, "b": 5.898, "c": 8.241}, "sites": [["Mg", "4c", 0.25, 0.25, 0.25], ["Ga", "4a", 0, 0, 0], ["Ga", "4e", 0, 0.25, 0.6347], ["O", "8h", 0, 0.009, 0.2375], ["O", "8i", 0.2359, 0.25, 0.0003]], "relaxed_in": "r²SCAN", "starting_structure": "a calculated one from the Materials Project"}, "ground_state": {"method": "r²SCAN", "program": "our DFT code", "energy_above_hull_meV_per_atom": 6, "magnetic_order": "none"}, "notes_on_the_results": {"notes": ["Aligned by the mean electrostatic potential, HSE06's valence-band top lies 0.83 eV below r²SCAN's, and its conduction-band bottom 0.28 eV above r²SCAN's, whose gap is 3.44 eV with the supercell's settings. Unless it is said below, a deep level stays put while those edges move, so its depth changes by that edge's shift.", "At a charge of −1, it has 3 Ga at 1.85 to 1.92 Å and 1 Mg at 2.04 Å, where O had 3 Ga at 1.90 to 2.01 Å and 1 Mg at 2.06 Å. At a charge of 0, with one unpaired electron and 73% of the atoms' spin on one N, it has 3 Ga at 1.91 to 2.01 Å and 1 Mg at 2.21 Å, where O had 3 Ga at 1.90 to 2.01 Å and 1 Mg at 2.06 Å. At a charge of +1, with two unpaired electrons and 69% of the atoms' spin on one N, it has 3 Ga at 1.96 to 2.19 Å and 1 Mg at 2.30 Å, where O had 3 Ga at 1.90 to 2.01 Å and 1 Mg at 2.06 Å.", "At a charge of −1 the defect can capture a hole from the valence-band top, which frees 2.52 eV. The atoms then move, by 1.8 amu^½ Å in mass-weighted distance, and give 1.08 eV to phonons, so the emission peaks at 1.44 eV. Of that relaxation, 0.36 eV is the correction for the cell's size, mostly for the ions' polarisation beyond it. The motion and its forces are only those within the cell. By the forces that set off that motion, the phonons' mean energy is 59 meV, and so the Huang–Rhys factor is 18. That makes the band 0.59 eV wide at half its height in the cold, and 0.66 eV at 300 K. The two states' parabolas cross 0.48 eV up, which is the classical barrier to capture without light. Any error in HSE06's gap passes into these energies. Stiff modes rule the phonons' mean energy, so the Huang–Rhys factor is a lower bound. The hole is taken from its band's edge, though by this method it first traps itself in this crystal, by 0.63 eV, which would lower the zero-phonon line by as much. In our tests in GaN, this method's emission peaks were 0.15 to 0.9 eV too low.", "The remaining notes are on the crystal's structure and ground state.", "The crystal lies 6 meV per atom above another structure of this formula, one from OQMD in space group P4_122."]}, "run_times": {"this_property": ["Our DFT code, r²SCAN single point (14 atoms, 4×4×4 k-mesh): 5 s on 4 vCPUs (Intel Xeon 6975P-C).", "Our DFT code, HSE06 single point with band energies (14 atoms, 48 k-points, bands at 1 k-point): 23 s on 16 vCPUs (AMD EPYC).", "Our DFT code, r²SCAN single point with band energies (14 atoms, 5×5×5 k-mesh, bands at 4 k-points): 8 s on 4 vCPUs (AMD EPYC).", "Our DFT code, r²SCAN DFPT Γ-point phonons, permittivity and Born charges with their ground state (14 atoms, 4×4×4 k-mesh, further k-points of its own for the field's response): 25 s on 16 vCPUs (AMD EPYC).", "pydefect, finite-size charge corrections, 11 runs: 2 to 3 s each on 4 vCPUs (AMD EPYC), summing to 23 s.", "Its runs, timed or not, include those on the perfect crystal, and any on an element, but not those behind its hull of competing phases."]}}